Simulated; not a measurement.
{"formula": "Cs2In3", "space_group": "I4/mmm", "property": "band gap", "method": {"name": "HSE06, without phonons or spin–orbit coupling, but for the values that name the coupling", "program": "dft"}, "notes": ["The change that spin–orbit coupling makes to the gap is from HSE06 made self-consistent with it.", "Coordinates of k are in the reciprocal axes of the conventional cell."], "caution": "Some of these results are doubtful; see the notes after them.", "structure": {"cell": {"a": 6.97, "c": 16.777}, "sites": [["Cs", "4d", 0, 0.5, 0.25], ["Cs", "4e", 0, 0, 0.3881], ["In", "4e", 0, 0, 0.1392], ["In", "8i", 0.2949, 0, 0]], "relaxed_in": "r²SCAN", "starting_structure": "a calculated one from the Materials Project"}, "values": {"band_gap_eV": 0.18, "gap_type": "direct", "valence_top_at": "zone-boundary point k = (0.5, 0.5, 0)", "conduction_bottom_at": "zone-boundary point k = (0.5, 0.5, 0)", "least_direct_gap_eV": 0.18, "band_gap_with_spin_orbit_eV": 0.17, "least_direct_gap_with_spin_orbit_eV": 0.17}, "ground_state": {"method": "r²SCAN", "program": "dft", "energy_above_hull_meV_per_atom": 0, "band_gap_eV": 0.0, "magnetic_order": "none"}, "notes_on_the_results": {"notes": ["In so narrow a gap the coupling may have inverted the bands, which this calculation doesn't check.", "The remaining notes are on the crystal's structure and ground state.", "The crystal's relaxation began in space group I-4m2 with 10 atoms in the primitive cell, and ended within 0.03 Å of the higher symmetry of space group I4/mmm.", "The ground state's bands, in r²SCAN, touch or overlap only slightly, and that functional can close a real gap."], "on_the_method": {"known_error": "In our tests on 27 semiconductors to which it gave under 1 eV, HSE06 missed the measured gap by 0.2 eV on average."}}, "run_times": {"this_property": ["HSE06 single point with band energies, 12 runs (10 atoms): from 15 s (9 k-points, bands at 4 k-points) to 51 s (3×3×3 k-mesh, bands at 7 k-points) on 16 vCPUs (AMD EPYC), summing to 6.2 min.", "r²SCAN+SOC single point with band energies (10 atoms, 32 k-points, with a search for the band edges over many further k-points): 3.0 min on 16 vCPUs (Intel Xeon).", "HSE06+SOC single point with band energies, 5 runs (10 atoms, 3×3×3 k-mesh): from 2.6 min (bands at 2 k-points) to 3.8 min (bands at 7 k-points) on 32 vCPUs (AMD EPYC), summing to 15 min.", "Together these used 10 vCPU-hours."]}}